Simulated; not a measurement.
{"conductor": "PdSi (MnP type)", "space_group": "Pnma (62)", "shape": "a free-standing wire along [010]", "atoms_in_the_bare_cut's_repeat": "Pd2Si2", "nominal_diameter_nm_at_r²SCAN's_lattice": 0.47, "series": ["The wires of PdSi (MnP type) along [010]"], "about": "The ballistic conductance counts the channels that are open along the current, with the atoms at rest. It's the most that this perfect periodic structure could pass, with ideal contacts, and isn't a resistivity: a real line conducts far less once it's longer than a mean free path, and roughness can scatter its surface's states most.", "method": "Plane-wave PAW DFT in VASP, in r²SCAN, PBEsol, RPBE and PBEsol+SOC, at 450 eV, with the datasets Si and Pd, about 11 Å of vacuum and no dipole correction. The structure is r²SCAN's, and in PBEsol and RPBE it's scaled evenly to that method's own bulk volume, without being relaxed again. PBEsol+SOC adds spin–orbit coupling to PBEsol's converged potential, without further self-consistency. The self-consistent run, which gives the work function, has a Gaussian smearing of 0.06 eV, and k-points that span 60 Å or more. In its fixed potential we took the bands and their slopes at 91 k-points in r²SCAN, on a mesh that is 10 times as fine near the Fermi level. Our own script then continued each level linearly across its cell of that mesh, found the chemical potential at 300 K, and averaged the number of open channels over the electrons' energies. The bulk's values are calculated likewise, along the same direction. The nominal diameter and cross-section are those of a cylinder that holds the conductor's atoms at the bulk's mean volume for an atom. The excess energy is at 0 K, over as much of the bulk crystal as its atoms make. 1 fΩ m² is 10⁻¹⁵ Ω m², and one quantum is 77.5 µS.", "structure_found_by": "Of the round cuts of about this diameter through the crystal, we took the one that breaks the fewest bonds for its girth and keeps near the formula, by a count of bonds and not by DFT. It keeps r²SCAN's bulk lattice along its axis, in the shortest repeat. PBEsol relaxed all its atoms, both as cut and from a shaken start with no symmetry. The shaken one ended no lower, to within 4 meV, so r²SCAN then relaxed the other. Longer repeats and other packings weren't searched, so it needn't be the lowest form, and a real wire might reconstruct or break up. r²SCAN's relaxation has 0.1 eV of smearing, and k-points that span 80 Å or more. With those it also tried a start with parallel moments and one with mixed signs. No moment of 0.1 μB stayed that lowers the cell by 3 meV, so the final runs start with no spin. r²SCAN was also searched again with its final run's settings, from parallel and mixed moments, and the lowest settled state is taken if it's over 3 meV lower, in that method alone and with no further relaxation.", "tests": "Our sums gave free electrons' exact conductance within 1% in one, two and three dimensions, but they can miscount at a node or a small gap, usually upwards, unless the mesh there is very fine. Several metals' bulk conductances are within about 1% of those that a second code, our DFT code, gave by another method, and CoSi's and CuAl2's within 3%. A finer mesh moved most tested bulks' by at most about 1%. In six wires, of Cu, Ru, Mo, NiAl, CoSi and NbAs, a cutoff of 600 eV, 5 Å more vacuum or denser k-points in the self-consistent run moved r²SCAN's conductance by at most 1.3%, its excess energy by 0.2% and its work function by 0.09 eV (2%). Two other settings matter more. ", "lab_check": "The conductance hasn't been checked against measurements. The work functions missed our check, on 24 clean faces of ten elements, in films of 1.5 nm or more, against Derry, Kern and Worth's recommended values (as arXiv:1902.07811 quotes them). On average r²SCAN's were 0.28 eV (5.9%) off, PBEsol's 0.20 eV (4.2%) and RPBE's 0.41 eV (8.7%), mostly too low, where our mark was 5%. Their changes between faces were 38 to 43% off, against a mark of 35%, though about 89% had the right sign.", "doubts": ["Some of these results are doubtful; see the notes after them."], "results": {"r²SCAN": {"ballistic_conductance_along": {"[010]": {"in_quanta_of_2e2_over_h": 0.281, "per_area_of_the_cross_section_per_fOhm_m2": 0.127, "the_bulk's_per_fOhm_m2": 0.491, "over_the_bulk's": 0.259, "quanta_with_the_chemical_potential_shifted_by_eV": {"-0.2": 1.98, "-0.1": 1.63, "+0.1": 1.77, "+0.2": 2.95}, "conductivity_over_the_bulk's_if_all_states_had_one_lifetime": 0.177}}, "gap_eV": 0.14, "density_of_states_at_the_chemical_potential_per_eV_and_atom_of_the_conductor": 0.104, "the_bulk's_density_of_states": 0.25, "work_function_eV": 4.62, "excess_energy_eV_per_atom": 1.363, "excess_energy_per_nominal_surface_J_m2": 1.73}, "PBEsol": {"lengths_scaled_by": 0.9943, "ballistic_conductance_along": {"[010]": {"in_quanta_of_2e2_over_h": 0.221, "per_area_of_the_cross_section_per_fOhm_m2": 0.101, "the_bulk's_per_fOhm_m2": 0.499, "over_the_bulk's": 0.202, "quanta_with_the_chemical_potential_shifted_by_eV": {"-0.2": 1.99, "-0.1": 1.56, "+0.1": 1.62, "+0.2": 2.96}, "conductivity_over_the_bulk's_if_all_states_had_one_lifetime": 0.134}}, "gap_eV": 0.15, "density_of_states_at_the_chemical_potential_per_eV_and_atom_of_the_conductor": 0.0907, "the_bulk's_density_of_states": 0.26, "work_function_eV": 4.63, "excess_energy_eV_per_atom": 1.467, "excess_energy_per_nominal_surface_J_m2": 1.88}, "RPBE": {"lengths_scaled_by": 1.0116, "ballistic_conductance_along": {"[010]": {"in_quanta_of_2e2_over_h": 0.787, "per_area_of_the_cross_section_per_fOhm_m2": 0.347, "the_bulk's_per_fOhm_m2": 0.486, "over_the_bulk's": 0.715, "quanta_with_the_chemical_potential_shifted_by_eV": {"-0.2": 1.99, "-0.1": 1.87, "+0.1": 2.27, "+0.2": 2.98}, "conductivity_over_the_bulk's_if_all_states_had_one_lifetime": 0.605}}, "gap_eV": 0.07, "density_of_states_at_the_chemical_potential_per_eV_and_atom_of_the_conductor": 0.235, "the_bulk's_density_of_states": 0.273, "work_function_eV": 4.46, "excess_energy_eV_per_atom": 1.083, "excess_energy_per_nominal_surface_J_m2": 1.34}, "PBEsol+SOC": {"lengths_scaled_by": 0.9943, "ballistic_conductance_along": {"[010]": {"in_quanta_of_2e2_over_h": 0.183, "per_area_of_the_cross_section_per_fOhm_m2": 0.0836, "the_bulk's_per_fOhm_m2": 0.492, "over_the_bulk's": 0.17, "quanta_with_the_chemical_potential_shifted_by_eV": {"-0.2": 1.98, "-0.1": 1.49, "+0.1": 1.49, "+0.2": 2.92}, "conductivity_over_the_bulk's_if_all_states_had_one_lifetime": 0.107}}, "gap_eV": 0.16, "density_of_states_at_the_chemical_potential_per_eV_and_atom_of_the_conductor": 0.0801, "the_bulk's_density_of_states": 0.261}}, "agreement_on_the_conductance_per_area": {"[010]": {"range_across_methods_as_percent_of_their_mean": 160, "it_is": "below the bulk's in every method"}}, "inside_the_wire": {"about": "In r²SCAN.", "a_bond_joins_atoms_of_the_ideal_cut_within_A": 2.93, "percent_of_the_bulk's_bonds_lost": 56, "mean_change_in_a_bond's_length_percent": -7.5, "widest_distance_across_between_nuclei_A": 3.4, "percent_of_atoms_that_lost_a_bond": 100}, "structure_in_r²SCAN": {"repeat_A": [[3.4497, 0.0, 0.0]], "currents'_directions": {"[010]": [1.0, 0.0, 0.0]}, "atoms_A": [["Pd", 2.587, 3.473, 7.418], ["Pd", 0.862, 3.877, 5.313], ["Si", 0.862, 2.055, 6.883], ["Si", 2.587, 5.295, 5.847]]}, "notes_on_the_results": {"doubts": ["In r²SCAN, PBEsol, RPBE and PBEsol+SOC it has a gap, so only thermal carriers conduct, and their number is very unsure, as these functionals usually underestimate gaps. The work function is then counted from within that gap."]}, "run_times": ["r²SCAN relaxation of a bulk crystal, in VASP, 2 runs (8 atoms): 133 to 293 s each on 16 vCPUs (AMD EPYC).", "r²SCAN bands of a bulk crystal, in VASP (8 atoms): 978 s on 32 vCPUs (AMD EPYC).", "PBEsol relaxation of a bulk crystal, in VASP, 2 runs (8 atoms): 43 to 218 s each on 16 vCPUs (Intel Xeon).", "PBEsol bands of a bulk crystal, in VASP (8 atoms): 445 s on 32 vCPUs (AMD EPYC).", "RPBE relaxation of a bulk crystal, in VASP, 2 runs (8 atoms): 90 to 262 s each on 16 vCPUs (AMD EPYC, Intel Xeon).", "RPBE bands of a bulk crystal, in VASP (8 atoms): 380 s on 32 vCPUs (AMD EPYC).", "PBEsol bands with spin–orbit coupling of a bulk crystal, in VASP (8 atoms): 1,431 s on 32 vCPUs (AMD EPYC).", "PBEsol relaxation of a wire, in VASP, 2 runs (4 atoms): 33 to 59 s each on 16 vCPUs (Intel Xeon).", "r²SCAN relaxation of a wire, in VASP (4 atoms): 52 s on 16 vCPUs (AMD EPYC).", "r²SCAN single point of a wire, in VASP, 4 runs (4 atoms): 97 to 174 s each on 16 vCPUs (AMD EPYC, Intel Xeon).", "r²SCAN bands of a wire, in VASP (4 atoms): 394 s on 16 vCPUs (AMD EPYC).", "r²SCAN single point of a bulk crystal, in VASP (8 atoms): 482 s on 16 vCPUs (AMD EPYC).", "PBEsol bands of a wire, in VASP (4 atoms): 87 s on 16 vCPUs (Intel Xeon).", "PBEsol single point of a bulk crystal, in VASP (8 atoms): 141 s on 16 vCPUs (AMD EPYC).", "RPBE bands of a wire, in VASP (4 atoms): 128 s on 16 vCPUs (AMD EPYC).", "RPBE single point of a bulk crystal, in VASP (8 atoms): 118 s on 16 vCPUs (AMD EPYC).", "PBEsol bands with spin–orbit coupling of a wire, in VASP (4 atoms): 310 s on 16 vCPUs (Intel Xeon)."]}